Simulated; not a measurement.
{"formula": "La3Sb3N", "space_group": "C2/m", "property": "Mössbauer parameters", "of": {"nucleus": "121Sb"}, "method": {"name": "r²SCAN+rVV10", "program": "dft", "known_error": "In our tests its isomer shifts missed 16 measured ones by 0.5 mm/s on average, and its quadrupole couplings missed 83 measured ones of various elements, three of them Sb's, by 10% in the median."}, "notes": ["The parameters are for atoms at rest. Velocities are for the γ ray of 37.13 keV. The coupling is eQVzz, for the ground level's tabulated quadrupole moment Q of −543 mb (Stone, IAEA, INDC(NDS)-0833, 2021). A site's number counts its element's sites in the structure's order.", "The isomer shift is against InSb, from the density at the nucleus by a straight line that is fitted to the measured shifts of 16 sites. In our tests that line put InSb itself at +0.47 mm/s, and not at zero. How well it ranks similar crystals hasn't been tested.", "Spin–orbit coupling is left out, which can move the gradients at and beside Sb. In our tests it moved some heavy elements' by next to nothing, and Bi's in Bi₂Se₃ by over half.", "Where the asymmetry is near 1, the signs and Vzz's axis say little."], "caution": "Some of these results are doubtful; see the notes after them.", "structure": {"cell": {"a": 8.188, "b": 11.411, "c": 8.93, "beta": 102.59}, "sites": [["La", "4i", 0.1519, 0, 0.3822], ["La", "8j", 0.2245, 0.3334, 0.2391], ["Sb", "4g", 0, 0.125, 0], ["Sb", "4h", 0, 0.3015, 0.5], ["Sb", "4i", 0.3701, 0, 0.0807], ["N", "4i", 0.153, 0, 0.6442]], "relaxed_in": "r²SCAN+rVV10", "starting_structure": "a calculated one from the Alexandria database"}, "values": {"sites": {"Sb1": {"isomer_shift_mm_per_s": -0.38, "quadrupole_coupling_mm_per_s": 13.6, "Vzz_1e21_V_per_m2": -31.0, "asymmetry": 0.53, "Vzz_axis": "at 90° to its shortest bond (to Sb)"}, "Sb2": {"isomer_shift_mm_per_s": 0.97, "quadrupole_coupling_mm_per_s": -2.21, "Vzz_1e21_V_per_m2": 5.04, "asymmetry": 0.35, "Vzz_axis": "along b"}, "Sb3": {"isomer_shift_mm_per_s": -1.2, "quadrupole_coupling_mm_per_s": 12.85, "Vzz_1e21_V_per_m2": 29.3, "asymmetry": 0.99}}, "mean_isomer_shift_mm_per_s": -0.2}, "ground_state": {"method": "r²SCAN+rVV10", "program": "dft", "energy_above_hull_meV_per_atom": 43, "magnetic_order": "none"}, "notes_on_the_results": {"notes": ["At Sb3 the asymmetry is so near 1 that the quadrupole coupling and Vzz have no sign.", "By Löwdin's projections, Sb1's valence shell holds 1.64 s and 3.58 p electrons, of which the p orbital along the axis of Vzz holds 1.41 electrons, and the two across it 1.08 each on average; Sb2's valence shell holds 1.57 s and 3.88 p electrons, of which the p orbital along the axis of Vzz holds 1.29 electrons, and the two across it 1.30 each on average; Sb3's valence shell holds 1.68 s and 3.49 p electrons, of which the p orbital along the axis of Vzz holds 0.93 electrons, and the two across it 1.28 each on average. These counts move charge from anions to cations, so they compare only between sites with like neighbours, and to about 0.03 electron. In our tests such counts followed large changes of a gradient, but not always those of about 10%. In a few test crystals an s electron was worth about −19 mm/s of shift, and a p electron +1."]}, "run_times": {"this_property": ["r²SCAN+rVV10 single point with electric field gradients, 2 runs (14 atoms): 20 s (245 k-points) and 35 s (486 k-points) on 16 vCPUs (AMD EPYC).", "r²SCAN+rVV10 single point (14 atoms, 245 k-points): 30 s on 16 vCPUs (AMD EPYC).", "Together these used 23 vCPU-minutes."]}}